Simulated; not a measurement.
{"film": "amorphous In–Ga–Zn oxide (In:Ga:Zn = 2:3:1)", "defect": "one N in place of an O", "series": "N atoms in place of O in amorphous In–Ga–Zn oxide (In:Ga:Zn = 2:3:1), from site to site", "method": "Plane-wave PAW DFT in our DFT code, at the one k-point (¼, ¼, ¼) and at the film's own fixed lattice. r²SCAN found the structures, with the middle of a smooth cutoff at 330 eV in the searches and then at 540 eV. HSE06, DD-PBE0 and HISS are single points at those structures, at 510 eV. DD-PBE0 has 1/ε∞ = 0.282 of exact exchange, by the film's calculated ε∞, and HISS is a double range-separated hybrid. An even number of electrons was relaxed without spin, and then tested for a lower magnetic state in r²SCAN, but not in the hybrids. \"HSE06, relaxed\" is no single point, but has each structure converged again in HSE06. At each charge DFT relaxed starting structures about the site. Where a first round of those gave a form of the wanted sort, with an even number of electrons, a learned potential proposed more. The lowest form of that sort was taken, which needn't be the lowest in the cell. Where hops were searched, it then settled, step by step, into any lower minimum that it reaches with its charge kept, either over less than 0.2 eV or, if that minimum is no hop away, by a way no higher than its lowest hop. The film wasn't annealed about it. At −1 it's the ion N³⁻ at the chosen O's site, or within 2.5 Å of it. At 0 that N has one hole, and at +1 it's bonded to a neighbouring O, wherever the two then lie. A lone N with two holes, or one that is bonded to several O, wasn't searched. A single hole counts as trapped if two atoms have at least 0.45 of its spin in r²SCAN, by Hirshfeld's moments. r²SCAN tends to spread a hole, and to distort the film too little about it. It may find none where a hybrid would, and the hybrids' single points may bind one too weakly. That, or a missed form, would make the correlation energy U too low. A formation energy has the Fermi level at the same method's conduction edge, counts N from ½N₂ and O from ½O₂ at rest, and has Kumagai and Oba's correction for a charge's images. A level (q/q′) is the Fermi level at which those charges' lowest forms tie. Unless they say otherwise, levels are counted from the same method's conduction edge in the perfect cell, with its atoms at rest, so a positive one is in the band. The valence edge is that cell's highest filled level, and a level under it means that the holes would rather be in the band. Two charges' forms may lie at different places, and what is calculated from both then includes the energy of that move. The edges are from a 2×2×2 mesh through Γ. Electrons that spread over more than a quarter of the atoms are the band's, and give no value. Atoms' charges and spins, lengths and harmonic wavenumbers are r²SCAN's, the last with all but the defect's own atoms held. A free energy adds the ideal gases, those atoms' modes and an O₂'s spin states, less the chosen O's three modes for each O of the film that those atoms include or replace, and no other change in the film's vibrations or edges. To see whether the glass itself had relaxed, each of r²SCAN's forms was undone and relaxed, which can miss a gain. A form one hop away wasn't, and may include one. It's the end of a hop that was recorded, and others may end lower. In, Ga and Zn count as bonded to O, F or N within 2.65, 2.35 and 2.5 Å, and to Cl within 0.35 more. Two anions are bonded within 2.1 Å, or 2.3 with Cl. A metal's count of O leaves out an added O₂. Its bond to O is broken or made if it passes that length by 0.15 Å on both sides. Coordinates are in Å from the middle of the defect's anions, or from the O that has most of a lone hole, as are a form's distances to the chosen site and to other forms. The film's change leaves out any atom that is added or taken out, with its bonds.", "film's_making": "The film is modelled by 8 cubic, periodic and stoichiometric cells of 174 atoms, with no surface and no hydrogen of their own. A learned potential cooled each from a melt, at 10 K/ps from 1,900 to 700 K, at no pressure. r²SCAN relaxed the cells to zero pressure, though a cube keeps a shear stress of about 1 GPa, and aged them: it put a vacancy (neutral, and +2) or a proton at each O, or a hydride beside each metal atom, relaxed, undid that and relaxed again, and kept any form that was over 0.04 eV lower with no O–O or metal–metal bond. A wider search can still find lower ones. A sputtered or ALD film isn't made so, and its structure may differ.", "known_errors": "At 30 sites of ten such defects in three compositions, r²SCAN's search was repeated with up to twice the starts and other random shakes. Of their 55 forms, 51 kept their energy within 0.05 eV. The other four differed by 0.3 to 0.5 eV (20 to 35% of r²SCAN's mean gap), two each way, so a search can miss a lower form. In cells four times as large, relaxed again in r²SCAN at the lower cutoff and with no new search, 55 formation energies moved by 0.13 eV, and 39 levels by 0.12 (root mean squares; both about 9% of that gap). Those of charged added O, of two holes and of two trapped electrons moved by up to 0.5. At the same structures, 16 r²SCAN levels differed in VASP by 0.04 eV, and 47 formation energies by 0.08 (root mean squares; 3 and 6% of that gap). From each method's conduction edge, 27 two-electron levels of added O, and of N, F or Cl in an O's place, lay on average 0.60 eV higher in r²SCAN than in the RPA with G₀W₀'s edge, and 0.42 higher in HSE06 (20 and 14% of G₀W₀'s gap). DD-PBE0's and HISS's differed from the RPA's by 2 and 4% of it (root mean squares).", "lab_check": "No energy or level of this defect in an amorphous film was compared with a measurement, so those and their trends with composition are unchecked. In crystals, the enthalpies of making Zn₃N₂, GaN and InN from their metals' oxides and N₂, with O₂ given off, were compared with measured ones, at 298 K and with r²SCAN's harmonic modes. HSE06's were 8% too low (0.39 eV for each N; a root mean square), which misses our bar of 0.2 eV, DD-PBE0's 8%, r²SCAN's 6% and HISS's 3%. HSE06's changes between metals were off by 22% of the measured changes, within our bar of 50%. In crystalline ZnO, the (0/−1) level's depth under the conduction edge was compared with a measured optical threshold. HSE06's was 45% too shallow (0.95 eV), which misses our bar of 0.3 eV, r²SCAN's 72%, DD-PBE0's 30% and HISS's 27%, though a threshold can overstate a level's depth. There HSE06 puts most of the neutral form's hole on N, as is observed. The level's change between oxides is unchecked. HSE06's gap of amorphous InGaZnO₄ is 21% under measured ones, and DD-PBE0's and HISS's are 8 to 9% over.", "cell": {"atoms": "In24 Ga36 Zn12 O102", "side_Å": 12.95, "film's_density_g/cm³": 5.81}, "site": "cell 3, site 137 (InGaZn2), an O that was chosen at random, apart from its cell's others", "that_O_in_the_perfect_film": {"its_metals_(and_how_many_O_each_has)": "Ga at 1.91 Å (5 O), Zn at 1.95 Å (4 O), Zn at 1.98 Å (4 O), In at 2.20 Å (6 O)", "Bader_charge_e": -1.3, "electron's_potential_energy_over_the_mean_at_O_eV": -0.59, "atoms_within_3.5_Å_of_it_xyz": "O 0.00 0.00 0.00; Ga 0.01 -1.44 1.25; Zn -1.29 1.39 0.46; Zn 1.55 1.21 0.26; In -0.53 -1.13 -1.81; O -0.83 -2.57 -0.20; O -2.39 0.18 1.52; O 1.71 -2.02 1.05; O 0.32 -0.51 2.98; O 1.01 3.00 -0.31; O -1.98 2.27 -1.16; O -2.84 -0.67 -1.43; O 3.21 0.48 -0.11; O 1.81 -1.73 -2.11; O -0.58 0.36 -3.22; O 1.54 1.98 2.19; In -2.90 -1.73 0.54; O -1.59 -2.13 2.18"}, "cell's_gap_eV": {"r²SCAN": 1.6, "HSE06": 2.73, "DD-PBE0": 3.75, "HISS": 3.66, "HSE06, relaxed": 2.84}, "calculated_static_permittivity_in_the_correction": 12.9, "charges": [{"charge": "+1", "starting_structures": "33, of which 2 shared their charge with a band, or had no bond to hold it", "it_is": "N bonded to an O", "bonds": ["O–N at 1.501 Å"], "its_anions": [{"atom": "O", "its_metals_(and_how_many_O_each_has)": "Zn at 1.96 Å (4 O), In at 2.42 Å (6 O)", "Bader_charge_e": -0.89}, {"atom": "N", "its_metals_(and_how_many_O_each_has)": "Ga at 1.90 Å (4 O), Zn at 1.96 Å (3 O), In at 2.21 Å (5 O)", "Bader_charge_e": -0.9}], "from_the_chosen_site_Å": 1.1, "film's_change": {"furthest_move": "In by 1.25 Å", "move_over_0.5_Å": "2 In, 8 O, 1 Zn and 1 Ga", "bonds_broken": "3 In–O and 4 Zn–O", "bonds_made": "3 In–O, 2 Ga–O and 2 Zn–O"}, "atoms_within_3.5_Å_xyz": "O -0.68 0.23 0.22; N 0.68 -0.23 -0.22; Ga 0.90 -1.59 1.09; Zn -0.81 2.08 -0.41; Zn 2.24 0.95 -0.10; In 0.45 -1.28 -2.14; In -1.86 -1.87 0.01; O 0.06 -2.85 -0.52; O -1.83 -0.96 -2.02; O -0.84 -2.08 1.85; O -0.78 1.80 -2.26; O 1.21 -0.71 2.83; Ga -2.42 0.86 -2.03; O -2.95 1.61 -0.38; O 1.83 2.81 -0.69; O 2.64 -2.08 0.76", "its_own_atoms'_wavenumbers_cm⁻¹": [818, 654, 561, 450, 287, 248], "highest_filled_Kohn–Sham_level,_where_it's_over_the_valence_edge_and_lies_at_the_defect,_from_the_conduction_edge_eV": {"r²SCAN": -1.2, "HSE06": -2.2, "DD-PBE0": -3.19, "HISS": -3.08, "HSE06, relaxed": -2.18}, "formation_energy_eV": {"r²SCAN": 5.36, "HSE06": 5.5, "DD-PBE0": 6.0, "HISS": 6.27, "HSE06, relaxed": 5.57}, "of_which_the_images'_correction_in_r²SCAN_eV": 0.04, "to_add_for_a_free_energy_eV": {"against": "1 bar of N₂ and 0.2 bar of O₂"}}, {"charge": "0", "starting_structures": "8, of which 1 shared their charge with a band, or had no bond to hold it", "its_anions": [{"atom": "N", "its_metals_(and_how_many_O_each_has)": "Ga at 1.92 Å (4 O), Zn at 1.93 Å (3 O), Zn at 1.95 Å (3 O), In at 2.17 Å (5 O)", "Bader_charge_e": -1.31, "spin": 0.45}], "atoms_with_at_least_0.1_of_the_hole's_spin": [{"atom": "N", "its_metals_(and_how_many_O_each_has)": "Ga at 1.92 Å (4 O), Zn at 1.93 Å (3 O), Zn at 1.95 Å (3 O), In at 2.17 Å (5 O)", "Bader_charge_e": -1.31, "spin": 0.45, "is_the_defect's_own_atom": true}, {"atom": "O", "its_metals_(and_how_many_O_each_has)": "Zn at 1.92 Å (3 O), In at 2.13 Å (6 O), In at 2.25 Å (6 O), In at 2.31 Å (6 O)", "Bader_charge_e": -1.26, "spin": 0.11, "from_the_first_Å": 2.78, "is_the_defect's_own_atom": false}, {"atom": "Zn", "Bader_charge_e": 1.3, "spin": 0.11, "from_the_first_Å": 1.93, "is_the_defect's_own_atom": false}], "from_the_chosen_site_Å": 0.06, "film's_change": {"furthest_move": "O by 0.11 Å"}, "atoms_within_3.5_Å_xyz": "N 0.00 0.00 0.00; Ga 0.02 -1.43 1.27; Zn -1.21 1.41 0.51; Zn 1.50 1.22 0.25; In -0.53 -1.10 -1.79; O -0.84 -2.63 -0.18; O -2.32 0.21 1.51; O 1.73 -2.03 1.07; O 0.35 -0.51 3.04; O -1.90 2.25 -1.11; O 3.17 0.50 -0.13; O -2.82 -0.66 -1.43; O 1.09 3.05 -0.29; O -0.54 0.36 -3.26; O 1.95 -1.75 -2.07; O 1.57 1.99 2.21; In -2.84 -1.75 0.53; O -1.57 -2.12 2.21", "formation_energy_eV": {"r²SCAN": 4.5, "HSE06": 4.77, "DD-PBE0": 4.83, "HISS": 4.97, "HSE06, relaxed": 4.76}}, {"charge": "−1", "starting_structures": "25", "it_is": "a nitride ion", "its_anions": [{"atom": "N", "its_metals_(and_how_many_O_each_has)": "Ga at 1.88 Å (4 O), Zn at 1.90 Å (3 O), Zn at 1.92 Å (3 O), In at 2.10 Å (5 O)", "Bader_charge_e": -1.55}], "from_the_chosen_site_Å": 0.07, "film's_change": {"furthest_move": "Zn by 0.28 Å", "bonds_broken": "1 Zn–O"}, "atoms_within_3.5_Å_xyz": "N 0.00 0.00 0.00; Ga 0.05 -1.40 1.24; Zn -1.24 1.36 0.47; Zn 1.51 1.15 0.24; In -0.48 -1.07 -1.74; O -0.83 -2.66 -0.16; O -2.43 0.19 1.56; O 1.74 -2.06 1.11; O 0.36 -0.52 3.06; O 1.10 3.03 -0.26; O -1.99 2.31 -1.15; O -2.86 -0.67 -1.41; O -0.56 0.34 -3.25; O 3.29 0.55 0.07; O 1.98 -1.77 -2.05; In -2.82 -1.72 0.55; O 1.57 1.98 2.25; O -1.55 -2.13 2.21", "its_own_atoms'_wavenumbers_cm⁻¹": [709, 610, 556], "highest_filled_Kohn–Sham_level,_where_it's_over_the_valence_edge_and_lies_at_the_defect,_from_the_conduction_edge_eV": {"r²SCAN": -0.81, "HSE06": -1.84, "DD-PBE0": -2.82, "HISS": -2.66, "HSE06, relaxed": -1.96}, "formation_energy_eV": {"r²SCAN": 3.61, "HSE06": 3.31, "DD-PBE0": 2.89, "HISS": 2.96, "HSE06, relaxed": 3.28}, "of_which_the_images'_correction_in_r²SCAN_eV": 0.13, "to_add_for_a_free_energy_eV": {"against": "1 bar of N₂ and 0.2 bar of O₂", "100 °C": -0.04}}], "between_the_charges'_forms_in_r²SCAN_Å": {"+1 and 0": 1.1, "+1 and −1": 1.1, "0 and −1": 0.0}, "levels_from_the_conduction_edge_eV": {"(+1/−1)": {"r²SCAN": -0.88, "HSE06": -1.09, "DD-PBE0": -1.56, "HISS": -1.66, "HSE06, relaxed": -1.14}, "(+1/0)": {"r²SCAN": -0.86, "HSE06": -0.72, "DD-PBE0": -1.17, "HISS": -1.31, "HSE06, relaxed": -0.8}, "(0/−1)": {"r²SCAN": -0.89, "HSE06": -1.47, "DD-PBE0": -1.94, "HISS": -2.01, "HSE06, relaxed": -1.48}}, "those_levels_over_the_valence_edge_eV": {"(+1/−1)": {"r²SCAN": 0.72, "HSE06": 1.64, "DD-PBE0": 2.19, "HISS": 2.0, "HSE06, relaxed": 1.7}, "(+1/0)": {"r²SCAN": 0.73, "HSE06": 2.01, "DD-PBE0": 2.58, "HISS": 2.35, "HSE06, relaxed": 2.04}, "(0/−1)": {"r²SCAN": 0.71, "HSE06": 1.27, "DD-PBE0": 1.8, "HISS": 1.65, "HSE06, relaxed": 1.36}}, "correlation_energy_U,_the_second_electron's_level_less_the_first's_eV": {"r²SCAN": -0.03, "HSE06": -0.74, "DD-PBE0": -0.77, "HISS": -0.7, "HSE06, relaxed": -0.68}, "stablest_of_these_charges_at_the_conduction_edge,_before_any_hop": {"r²SCAN": "−1", "HSE06": "−1", "DD-PBE0": "−1", "HISS": "−1", "HSE06, relaxed": "−1"}, "those_methods_agree_on_it": true, "formation_energy_of_this_site's_bare_vacancy,_before_any_settling_elsewhere,_by_charge_eV": {"+2": {"r²SCAN": 4.28, "HSE06": 4.5, "DD-PBE0": 5.44, "HISS": 5.78, "HSE06, relaxed": 4.63}, "0": {"r²SCAN": 3.87, "HSE06": 3.53, "DD-PBE0": 3.54, "HISS": 3.65, "HSE06, relaxed": 3.56}}, "energy_of_filling_it_from_½N₂,_with_electrons_at_the_conduction_edge_eV": {"from charge 0 to −1": {"r²SCAN": -0.27, "HSE06": -0.22, "DD-PBE0": -0.65, "HISS": -0.69, "HSE06, relaxed": -0.28}, "from charge +2 to −1": {"r²SCAN": -0.68, "HSE06": -1.19, "DD-PBE0": -2.56, "HISS": -2.82, "HSE06, relaxed": -1.35}}, "notes": ["At charge +1, the film doesn't go back once the defect is undone, but in r²SCAN stays 0.18 eV over where it began."], "note_on_the_runs": "A run of rough relaxations has up to four, with the time of all and the steps of the longest.", "run_times": ["rough r²SCAN relaxations of a search, in our DFT code, 33 runs (174 atoms): 112 to 1,331 s each on 4 vCPUs (AMD EPYC, Intel Xeon).", "relaxations with a learned potential, and not DFT, 2 runs (174 atoms): 7 s each on one shared H100.", "r²SCAN relaxation and single point, in our DFT code, 5 runs (174 atoms): 182 to 659 s each on 8 vCPUs (AMD EPYC, Intel Xeon).", "single points in HSE06, DD-PBE0, HISS, with the search for lower states, in our DFT code, 4 runs (174 atoms): 41 to 106 s each on one H100.", "HSE06 relaxation and single point, in our DFT code, 4 runs (174 atoms): 25 to 54 s each on one H100.", "r²SCAN force constants by finite differences, in our DFT code, 3 runs (174 atoms): 349 to 705 s each on 8 vCPUs (AMD EPYC, Intel Xeon).", "the molecule N₂ in each method, with its modes, in our DFT code (2 atoms): 356 s on 8 vCPUs (Intel Xeon).", "the molecule O₂ in each method, in our DFT code (2 atoms): 42 s on one H200.", "rough r²SCAN relaxations of a search, in our DFT code (174 atoms): 38 s on 8 vCPUs (AMD EPYC).", "single points in r²SCAN, HSE06, DD-PBE0, HISS, with the search for lower states, in our DFT code (174 atoms): 139 s on one H100.", "single points in HSE06, with the search for lower states, in our DFT code (174 atoms): 41 s on one H100."]}